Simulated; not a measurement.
{"formula": "Rh4AlSi3", "space_group": "R3", "property": "plasma frequency and Fermi velocity", "method": {"name": "r²SCAN", "program": "The DFT code and BoltzTraP2 26.3.1", "known_error": "In our tests on 28 metals, its plasma frequencies missed the measured ones by 13% in the median and were mostly too high, most of all in the magnets Fe and FeSn, at 1.7 and 2.6 times the measured."}, "notes": ["BoltzTraP2 interpolated the bands from 342 irreducible k-points. The sums over the Fermi surface are at 300 K, without spin–orbit coupling. The plasma frequency is Drude's, unscreened. All electrons are taken to have one mean free path λ, which isn't calculated. Correlations that make electrons heavier are left out."], "structure": {"cell": {"a": 6.642, "c": 8.218}, "sites": [["Rh", "3a", 0, 0, 0], ["Rh", "9b", 0.0217, 0.758, 0.4647], ["Al", "3a", 0, 0, 0.6929], ["Si", "9b", 0.0996, 0.3879, 0.9032]], "relaxed_in": "r²SCAN", "starting_structure": "a calculated one, made by putting other elements into a structure from the Materials Project or the Crystallography Open Database and relaxing it with the learned potential PET-OMat"}, "values": {"plasma_frequency_eV": 3.05, "rms_fermi_velocity_1e5_m_per_s": 2.76, "resistivity_times_mean_free_path_1e-16_ohm_m2": 15.5, "lowest_plasma_frequency_eV": 3.0, "highest_plasma_frequency_eV": 3.14, "resistivity_times_mean_free_path_along_best_axis_1e-16_ohm_m2": 14.6, "resistivity_times_mean_free_path_along_worst_axis_1e-16_ohm_m2": 16.0}, "ground_state": {"method": "r²SCAN", "program": "dft", "energy_above_hull_meV_per_atom": 55, "magnetic_order": "none"}, "notes_on_the_results": {"notes": ["The plasma frequency is 3.00 eV in the ab plane and 3.14 along c, with a root mean square of 3.05. On their own k-mesh, these sums have 0.61 states per eV and atom at the Fermi level.", "The resistivity times λ is 16.0 × 10⁻¹⁶ Ω m² in the ab plane and 14.6 along c, with a harmonic mean of 15.5."]}, "run_times": {"this_property": ["r²SCAN single point with band energies (8 atoms, 432 k-points, bands at 120 k-points): 20 s on 4 vCPUs (AMD EPYC).", "r²SCAN single point with band energies, 2 runs (8 atoms, 432 k-points): 10 s (bands at 320 k-points) and 12 s (bands at 342 k-points) on 16 vCPUs (AMD EPYC).", "BoltzTraP2, band interpolation and Boltzmann transport, 2 runs (8 atoms, 4 bands): 3 s (120 irreducible k-points) and 3 s (342 irreducible k-points) on 4 vCPUs (AMD EPYC).", "Together these used 7.6 vCPU-minutes."]}}